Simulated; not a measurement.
{"formula": "Mg5MnAg6", "space_group": "Immm", "property": "orbital make-up of the electronic states", "method": {"name": "r²SCAN, with Löwdin's projections of the states", "program": "our DFT code", "known_error": "In our tests on 61 crystals, our DFT code and VASP agreed within 0.05 eV on a centre and 1 point on a share nine times in ten, but another choice of orbitals often changes a share by 10 to 60% of itself, and typically moves a centre by 0.1 eV, or by 0.3 for an early metal's d and 0.7 for a metal's p."}, "notes": ["Our DFT code projects the states on free atoms' orbitals, made orthogonal by Löwdin's method, and our own script averages over energy, so counts and shares are approximate.", "A shell's centre is the mean energy of the middle 80% of its filled states, over all its element's atoms, and its marks are the means around their 10% and 90% points. Its count includes its share of the bonds, so a formally empty shell has one too.", "Energies are from the Fermi level, and states are counted down to −12 eV. A shell may have gaps between its marks, so its centre is a mean and needn't be a level. Weight in a distant band can pull a mark far out, and the centre too.", "Densities of states are of both spins, and are converged to about 5%, except beside narrow peaks and in dips. Those at the Fermi level are averaged over about 0.1 eV, so beside a steep edge they take in its tail.", "The remaining notes are on the crystal's structure and ground state.", "r²SCAN can give a metal moments that are too large, or that the real one lacks, and can choose the wrong order."], "caution": "Some of these results are doubtful; see the notes after them.", "structure": {"cell": {"a": 4.65, "b": 6.563, "c": 13.988}, "sites": [["Mg", "2a", 0, 0, 0], ["Mg", "4i", 0, 0, 0.3332], ["Mg", "4j", 0.5, 0, 0.1664], ["Mn", "2d", 0.5, 0, 0.5], ["Ag", "4h", 0, 0.2441, 0.5], ["Ag", "8l", 0, 0.2529, 0.1648]], "relaxed_in": "r²SCAN", "starting_structure": "a calculated one from the Alexandria database"}, "values": {"filled_shells": {"Mn 3d": {"electrons_per_atom": 5.5, "centre_eV": -3.62, "lower_mark_eV": -5.4, "upper_mark_eV": -2.0}, "Ag 4d": {"electrons_per_atom": 9.9, "centre_eV": -5.37, "lower_mark_eV": -6.1, "upper_mark_eV": -4.5}}, "states_at_the_fermi_level_per_eV_per_atom": 0.3, "mean_states_per_eV_per_atom_in_ranges_from_the_fermi_level": {"−1.5 to 0 eV": 0.32, "−0.3 to 0 eV": 0.32, "0 to 0.3 eV": 0.32, "0 to 1.5 eV": 0.32}, "shares_at_the_fermi_level_percent": {"Mn 3d": 13, "Ag 4d": 5, "the rest": 83}, "states_at_the_fermi_level_per_eV_per_atom_of_its_element": {"Mn 3d": 0.46, "Ag 4d": 0.027}}, "ground_state": {"method": "r²SCAN", "program": "our DFT code", "energy_above_hull_meV_per_atom": 22, "magnetic_order": "antiferromagnetic"}, "notes_on_the_results": {"notes": ["Within 1.5 eV of the Fermi level the density of states, per eV and atom and averaged over about 0.1 eV, is highest (0.42) at the upper end of that range. Within 1.5 eV of the Fermi level it is lowest (0.28) at the lower end of that range.", "The rest of the states lies in shells that aren't named, such as most elements' outer s, or in no orbital, as between the atoms. At the Fermi level it is so large that the named shells are a poor description. Most metals' empty p shells aren't projected on, so their neighbours' counts and shares take in part of that weight."]}, "run_times": {"this_property": ["Our DFT code, r²SCAN single point with density of states (24 atoms, 144 k-points, 700-point k-mesh for the density of states, spin-polarised): 8.6 min on 16 vCPUs (Intel Xeon)."]}}